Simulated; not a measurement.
{"formula": "NiGa2O4", "space_group": "R3m", "property": "Bader charges", "method": {"name": "r²SCAN+U (U = 2.4 eV on Ni), with Bader's analysis of the density", "program": "our DFT code", "known_error": "In our tests on over 100 crystals, our DFT code's and VASP's mean charges of an element differed by 0.01 e in the median, and by about 0.3 e at most, in perchlorates, where our DFT code's match a calculation with all the electrons."}, "notes": ["Sites are numbered by element in the order of the structure's list, and are given only where an element's atoms differ by 0.05 e or more.", "A Bader charge is not an oxidation state: in a salt it's usually smaller, and in an alloy it also counts how the atoms share the space.", "Our own script averages the atoms' charges, and gives any maximum of the density on a bond between two like atoms of a non-metal or metalloid to those atoms.", "The remaining notes are on the crystal's structure and ground state.", "In our tests on oxides of divalent Mn or Ni, the gap in r²SCAN with a U was mostly too narrow, by up to 1.8 eV.", "r²SCAN+U can choose the wrong magnetic order, or give one to a crystal that really has none."], "caution": "The crystal's structure or ground state is in some doubt; see the notes after the results.", "values": {"mean_charges_e": {"Ni": 1.31, "Ga": 1.98, "O": -1.32}, "charges_of_unlike_sites_e": {"Ga1": 1.94, "Ga2": 1.99}, "mean_basin_volumes_Å3": {"Ni": 9.6, "Ga": 7.4, "O": 11.8}}, "structure": {"cell": {"a": 5.861, "c": 14.45}, "sites": [["Ni", "3a", 0, 0, 0], ["Ni", "3a", 0, 0, 0.3737], ["Ga", "3a", 0, 0, 0.6184], ["Ga", "9b", 0.1693, 0.8307, 0.83], ["O", "3a", 0, 0, 0.2366], ["O", "3a", 0, 0, 0.7524], ["O", "9b", 0.1551, 0.8449, 0.0893], ["O", "9b", 0.1754, 0.8246, 0.5753]], "relaxed_in": "r²SCAN+U (U = 2.4 eV on Ni)", "starting_structure": "a calculated one from the Alexandria database"}, "ground_state": {"method": "r²SCAN+U", "program": "our DFT code", "energy_above_hull_meV_per_atom": 65, "magnetic_order": "antiferromagnetic"}, "notes_on_the_results": {"notes": ["The remaining notes are on the crystal's structure and ground state.", "The crystal lies 65 meV per atom above another structure of this formula, one from OQMD in space group P4_122."]}, "run_times": {"this_property": ["Our DFT code, r²SCAN+U single point with Bader charges (28 atoms, 200 k-points, spin-polarised): 88 s on 16 vCPUs (AMD EPYC)."]}}